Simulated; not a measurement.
{"formula": "C7H9N3O2", "space_group": "P-1", "property": "effective masses", "method": {"name": "r²SCAN+rVV10 without spin–orbit coupling or phonons, as the bare bands' conductivity masses, averaged over each edge's carriers at 300 K", "program": "The DFT code and BoltzTraP2 26.3.1"}, "notes": ["A carrier's mass is the harmonic mean over directions.", "The distance to the next band is the least at one k-point, among the states within 0.1 eV of the edge.", "Values are capped at 50 mₑ. A heavier mass is only rough, and the interpolation's noise can make it far too light.", "Coordinates of k are in the reciprocal axes of the conventional cell.", "The remaining notes are on the crystal's structure and ground state.", "In a crystal of molecules, the gap in r²SCAN+rVV10 was typically 35 to 45% narrower than by G₀W₀ in our tests."], "caution": "Some of these results are doubtful; see the notes after them.", "values": {"electron_mass_mₑ": 3.0, "electron_masses_by_direction_mₑ": {"at 13° from the normal to the ab plane": 1.6, "at 6° from [1−10]": 3.1, "at 14° from [110]": 16}, "electron_density_of_states_mass_mₑ": 3.5, "effective_density_of_conduction_states_at_300_K_per_cm3": 1.6e+20, "conduction_bottom_at": "zone-boundary point k = (0.5, 0.5, 0.5)", "distance_to_the_next_conduction_band_eV": 0.46, "hole_mass_mₑ": 8.5, "hole_masses_by_direction_mₑ": {"at 5° from [1−10]": 3.1, "at 19° from c": 49, "at 11° from [11−1]": "over 50"}, "hole_density_of_states_mass_mₑ": 14, "effective_density_of_valence_states_at_300_K_per_cm3": 1.3e+21, "valence_top_at": "Γ", "distance_to_the_next_valence_band_eV": 0.07}, "structure": {"cell": {"a": 6.366, "b": 7.765, "c": 8.453, "alpha": 73, "beta": 84.95, "gamma": 70.04}, "sites": [["C", "2i", -0.0002, 0.1485, 0.1781], ["C", "2i", 0.0367, 0.022, 0.7359], ["C", "2i", 0.1152, 0.8279, 0.3904], ["C", "2i", 0.1551, 0.7189, 0.9406], ["C", "2i", 0.3454, 0.7564, 0.9683], ["C", "2i", 0.3715, 0.9266, 0.8735], ["C", "2i", 0.3878, 0.2943, 0.4006], ["H", "2i", 0.0448, 0.4945, 0.7194], ["H", "2i", 0.0684, 0.7008, 0.4475], ["H", "2i", 0.1304, 0.5865, 0.0107], ["H", "2i", 0.146, 0.176, 0.206], ["H", "2i", 0.2237, 0.2984, 0.7254], ["H", "2i", 0.3552, 0.1623, 0.469], ["H", "2i", 0.3616, 0.585, 0.6147], ["H", "2i", 0.4705, 0.6564, 0.0602], ["H", "2i", 0.4806, 0.039, 0.1139], ["O", "2i", 0.2062, 0.4315, 0.7198], ["O", "2i", 0.2612, 0.4233, 0.294], ["N", "2i", 0.2211, 0.058, 0.762], ["N", "2i", 0.2936, 0.8457, 0.4329], ["N", "2i", 0.4183, 0.6981, 0.5551]], "relaxed_in": "r²SCAN+rVV10", "starting_structure": "a measured one from the Crystallography Open Database"}, "ground_state": {"method": "r²SCAN+rVV10", "program": "dft", "energy_above_hull_meV_per_atom": 239, "magnetic_order": "none"}, "notes_on_the_results": {"notes": ["The valence band comes within 0.02 eV of its top at the zone-boundary point k = (0.5, 0.5, 0.5) too.", "Holes, whose edge lies at Γ: 3.08 mₑ at 5° from [1−10], 49.0 at 19° from c and 140 at 11° from [11−1], with a harmonic mean of 8.52. Their band comes within 0.02 eV of that edge at the zone-boundary point k = (0.5, 0.5, 0.5), where the gap counts as direct. Their density-of-states mass, with all bands and valleys, is 13.6 mₑ. At the edge's own wavevector, the next band lies 0.27 eV lower. Among the states within 0.1 eV of the edge, that vertical distance falls to about 0.07 eV.", "The remaining notes are on the crystal's structure and ground state.", "Its volume ends 5% smaller than in the measured structure from which it began. The calculation leaves out thermal and zero-point expansion."], "on_the_method": {"known_error": "We have no test on crystals of molecules or on bands as narrow as its holes', whose masses depend strongly on the functional, and whose real carriers often hop as small polarons."}}, "run_times": {"this_property": ["r²SCAN+rVV10 single point with band energies, 5 runs (42 atoms, 36 k-points): from 12 s (bands at 71 k-points) to 24 s (bands at 320 k-points) on 16 vCPUs (AMD EPYC), summing to 85 s.", "BoltzTraP2, band interpolation and Boltzmann transport (42 atoms, 4 bands, 494 irreducible k-points): 7 s on 4 vCPUs (Intel Xeon).", "Together these used 23 vCPU-minutes."]}}